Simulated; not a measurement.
{"formula": "Rb2CoPd2S4", "space_group": "Fmmm", "property": "refractive index and optical absorption", "method": {"name": "r²SCAN+rVV10 by independent particles, moved to HSE06's gap, without excitons, local fields, phonons or spin–orbit coupling", "program": "dft", "known_error": "We have no test on magnets, and in our tests on 54 other crystals with direct gaps over 1.2 eV, it missed the refractive index measured below the gap by 3% on average."}, "notes": ["HSE06 can open a false gap in a magnetic chalcogenide, pnictide or intermetallic compound of V, Cr, Fe, Co or Ni that is really a metal, or make a real gap far too wide: in one of our tests three times the measured one.", "The onsets share the error of HSE06's gap. In our tests on 44 magnetic insulators of 3d metals, HSE06 missed the measured gap, mostly an edge of absorption, by 0.7 eV on average, and was usually too wide.", "The remaining notes are on the crystal's structure and ground state.", "r²SCAN's large moments can open a gap in a chalcogenide or pnictide of Fe, Co or Ni that is really a metal, as FeSe is, though a real gap may also be over twice as wide.", "r²SCAN+rVV10 can choose the wrong magnetic order, or give one to a crystal that really has none."], "caution": "Some of these results are doubtful; see the notes after them.", "structure": {"cell": {"a": 6.238, "b": 10.057, "c": 13.486}, "sites": [["Rb", "8i", 0, 0, 0.34], ["Co", "4a", 0, 0, 0], ["Pd", "8e", 0.25, 0.25, 0], ["S", "16m", 0, 0.1606, 0.1124]], "relaxed_in": "r²SCAN+rVV10", "starting_structure": "a calculated one, made by putting other elements into a structure from the Materials Project or the Crystallography Open Database and relaxing it with the learned potential PET-OMat"}, "values": {"refractive_index_at_long_wavelengths": 2.5, "electronic_permittivity": 6.24, "refractive_index_at_589_nm": 2.91, "refractive_index_at_589_nm_by_polarisation": {"along a": 3.07, "along b": 2.93, "along c": 2.73}, "birefringence_at_long_wavelengths": 0.204, "birefringence_at_589_nm": 0.343, "abbe_number": null, "onset_of_direct_absorption_at_1_per_μm_eV": 2.09, "onset_above_band_gap_eV": 0.2, "onset_of_direct_absorption_at_10_per_μm_eV": 2.4, "direct_absorption_at_589_nm_per_μm": 1.1, "efficiency_of_an_ideal_solar_cell_0.5_μm_thick_by_direct_absorption_percent": 16.8}, "ground_state": {"method": "r²SCAN+rVV10", "program": "dft", "energy_above_hull_meV_per_atom": 21, "magnetic_order": "antiferromagnetic"}, "notes_on_the_results": {"notes": ["Every transition is moved up by 1.18 eV, which makes the least direct gap 2.06 eV, as in HSE06. The band gap in HSE06 is 1.89 eV, and without phonons nothing is absorbed between the two.", "The transition across r²SCAN+rVV10's least direct gap is weak: its Kane energy 2|p|²/m is 0.02 eV, as a mean over polarisations (0.00 along a, 0.00 along b and 0.06 along c). The first transition at that point whose mean Kane energy is 1 eV or more lies 1.96 eV higher.", "Some polarisation reaches 1 per μm at 2.06 eV, and at 2.34 eV all of them do, a spread of 0.29 eV. By axis, it is first reached at 2.32 eV along a, 2.34 eV along b and 2.06 eV along c.", "Up to 9 eV, the mean ε₂, smoothed by 0.1 eV, has 5 peaks, of which the lowest in energy and the most prominent are 4.9 at 2.8 eV, 9.0 at 4.0 eV, 5.8 at 6.5 eV and 4.6 at 7.6 eV.", "Light of 589 nm lies above the direct gap, so the index there is the real part of a complex one, which we haven't tested and which can change fast with the wavelength. The mean index rises by 0.3136 from 656 to 486 nm, for an Abbe number of 6.1, which doesn't count, since the crystal absorbs at or near those wavelengths.", "Sunlight (AM1.5G) offers 17.1 mA/cm² above the band gap of 1.89 eV, of which a film 500 nm thick on a mirror, with no reflection at its front, absorbs 11.6 by direct transitions. With only the radiative loss of a perfect absorber with that gap, a film's efficiency would be 16.8%. That is as uncertain as the absorption near the edge.", "The shift exceeds the gap that it corrects, so the strength of the absorption near the edge is uncertain. Where that absorption is strong, the index is uncertain too, even at long wavelengths. In a magnet one shift for all transitions is crude, and those within an ion's own shell, which colour many such crystals, are missing."]}, "run_times": {"this_property": ["HSE06 single point with band energies (18 atoms, 24 k-points, bands at 7 k-points, spin-polarised): 42 s on 16 vCPUs (AMD EPYC).", "r²SCAN+rVV10 single point with independent-particle optics (18 atoms, 96 k-points, 24-point k-mesh for the optics, 204 bands, k·p interpolation between the k-points, spin-polarised): 3.1 min on 16 vCPUs (Intel Xeon).", "r²SCAN+rVV10 single point with independent-particle optics (18 atoms, 96 k-points, 1 k-point for the optics, 57 empty bands, spin-polarised): 85 s on 16 vCPUs (Intel Xeon).", "Together these used 84 vCPU-minutes."]}}